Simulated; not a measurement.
{"material": "amorphous SiO₂/largely crystalline HfO₂ with an oxide layer of 50% B and 50% Dy", "family": "dipole layers between amorphous silica and largely crystalline hafnia", "design": {"dopant": "B", "codopant": "Dy", "share": 50}, "added_cations_1e14_per_cm2": {"B": 3.63, "Dy": 3.63}, "method": "Learned potentials made this structure. NEP89 quenched the two films, and PET-MAD relaxed them, and then, with every mass set to 25 u, melted the middle of the stack at 5000 K, held it at 3200 K for 4.5 ps, cooled it to 1400 K in 9 ps and then to 100 K, and relaxed it. r²SCAN in our DFT code at 500 eV (PAW, Γ point, dipole correction) then relaxed it for up to 12 steps, towards 0.12 eV/Å. Atoms tagged 0 stayed where the potentials put them, and those tagged 2 moved as one body. The undoped stacks' and crystalline oxides' values were calculated beforehand in our DFT code, with the same PAW files. A threshold shift is the vacuum step of a blank, which is the same stack with a layer of HfO₂, less this stack's. The learned potential is poor for open 4f shells, so it melted Y in place of Dy, and only the DFT relaxation tells the two apart. There Dy is trivalent, with its 4f electrons held in the core, so their levels are left out of the gap.", "check_against_measurements": "This method missed its check: for six elements, differences between mean shifts were 0.32 V off, where 0.25 was allowed and predicting no change gives 0.44. That supports a large change's direction, and not its size. The other quantities are unchecked. No measured shift was compared for B. Measured with Dy alone, in other stacks: about −0.25 V from a 1 nm cap, of which an unknown share reached the interface (Van Elshocht et al., Journal of Vacuum Science and Technology B 27, 209, 2009).", "limits": "There is no silicon channel, gate metal or fixed charge, and the layer was put at the interface by hand. The potentials have no explicit long-range electrostatics. PET-MAD's energies favour large dipoles more than r²SCAN's do, so it probably exaggerates differences between layers. The slab's free faces can set its gap. The melt's height is fixed by an assumed volume for each oxide, which the added thickness mostly repeats.", "note": "This is one small glass. Its step scatters from glass to glass by 0.6 to 1.2 V, depending on the layer, so only the mean of many is a prediction. A state's shares are as our DFT code divides it among the atoms, and another division would give other shares.", "caution": "Some of these results are doubtful; see the notes after them.", "zero_of_the_shifts": "The blank only adds HfO₂ to HfO₂, which should shift nothing, yet its vacuum step lies 0.26 ± 0.05 V from that of the stack with no layer, for an unknown cause. So the zero of these shifts is unsure by about that much, and those from the blank were mostly more negative than the measured ones.", "threshold_shift_of_all_cells_V": {"mean": -0.361, "standard_error": 0.077, "cells": 128, "mean_from_the_stack_with_no_layer": -0.097}, "r2SCAN": {"vacuum_step_hafnia_less_silica_eV": -2.131, "slab_gap_eV": 3.915, "highest_filled_state_shares": {"O": 0.95, "Si": 0.04, "Hf": 0.0, "Dy": 0.02, "B": 0.0}, "lowest_empty_state_shares": {"O": 0.45, "Si": 0.0, "Hf": 0.55, "Dy": 0.0, "B": 0.0}, "threshold_shift_V": 0.306, "largest_force_left_eV_per_angstrom": 0.091, "dopants": {"B": {"effective_coordination_number": 2.97, "oxygen_bond_angstrom": 1.374, "share_of_its_oxygens_on_Si": 0.33, "share_of_its_oxygens_on_Hf": 0.58}, "Dy": {"effective_coordination_number": 5.14, "oxygen_bond_angstrom": 2.257, "share_of_its_oxygens_on_Si": 0.37, "share_of_its_oxygens_on_Hf": 0.58}}, "Si_O_Si_bridges": 41, "oxygens_on_one_Si": 14, "O_O_bonds": 0}, "structure_from_the_learned_potentials": {"cell_angstrom": [10.5, 10.5, 29.0], "elements": "O Si O O O O O O Si Si O O O Si O O O Si O O Si O O O Si Si O Si Si Si Si O O O O O O Si Si O Si O Si O O O O O Si Si O O O Si O O O Si O O Si O Si O O Si Si O O O O O Hf O O O Hf O O O O O O O O O Hf O Hf O O O O O O O Hf O O O O O Hf O Hf O O O Hf O Hf Hf Hf O O O Hf O Hf Hf O O O Hf Hf O Hf O Hf O O Hf O O O Hf O Hf Hf Hf O Hf O O Dy O Dy B O O B O O O Dy O O O Dy B O O O B", "tags": "11000011000111110101000110110001100010001001010111000100100101010110100021211122221122221212212211122111121222221212111121122122212211111212211111111111111111111111", "positions_angstrom": [[1.124, 5.22, 10.438], [0.746, 1.165, 9.37], [7.84, 9.416, 5.73], [8.157, 5.403, 7.519], [1.144, 0.239, 5.977], [3.814, 4.537, 5.717], [7.25, 8.706, 10.063], [6.884, 0.91, 9.708], [5.002, 1.686, 6.252], [2.759, 5.348, 6.68], [5.724, 2.92, 5.506], [5.914, 1.954, 16.61], [5.013, 9.918, 10.545], [7.118, 2.297, 17.65], [0.089, 3.912, 12.103], [8.556, 6.04, 17.639], [7.448, 3.324, 9.028], [10.159, 5.237, 11.194], [1.737, 1.59, 8.099], [4.985, 4.321, 17.251], [8.158, 5.497, 5.892], [0.932, 2.723, 5.779], [3.029, 6.828, 6.098], [9.028, 5.084, 9.957], [0.04, 9.643, 11.483], [9.995, 9.21, 8.782], [9.999, 8.632, 10.28], [1.361, 3.685, 11.041], [6.322, 9.556, 6.296], [4.019, 7.942, 6.714], [8.679, 4.283, 8.57], [5.576, 5.87, 9.954], [9.44, 6.37, 12.017], [1.177, 5.092, 6.579], [6.14, 9.698, 7.914], [0.122, 8.522, 5.734], [1.127, 4.423, 15.846], [4.744, 5.787, 8.576], [5.435, 4.437, 5.961], [9.903, 0.354, 8.832], [5.005, 10.456, 12.082], [5.652, 0.36, 5.636], [0.051, 3.935, 6.357], [3.987, 9.57, 12.956], [9.838, 3.474, 7.751], [5.11, 2.918, 10.14], [8.956, 8.503, 7.77], [1.044, 0.21, 10.708], [4.685, 3.02, 16.318], [6.223, 2.28, 9.147], [4.578, 7.365, 8.151], [5.369, 8.294, 5.882], [9.338, 4.465, 5.403], [7.888, 9.598, 12.97], [8.583, 6.984, 5.492], [2.973, 9.179, 6.624], [0.687, 2.616, 10.049], [1.333, 9.26, 6.581], [5.412, 1.902, 7.798], [2.863, 3.396, 11.505], [9.041, 8.372, 6.148], [6.505, 10.398, 12.77], [1.845, 1.586, 6.479], [9.134, 10.263, 12.141], [5.596, 4.886, 7.523], [4.433, 2.956, 11.599], [6.326, 9.878, 9.523], [3.397, 1.702, 6.07], [0.73, 8.803, 12.64], [3.217, 5.222, 8.263], [0.969, 8.95, 8.137], [6.674, 5.241, 5.262], [6.467, 7.758, 23.311], [8.493, 9.578, 14.576], [10.423, 6.019, 23.685], [4.148, 6.207, 20.011], [6.169, 7.263, 19.967], [7.876, 8.049, 19.421], [2.365, 9.515, 23.732], [5.17, 9.507, 23.681], [2.683, 4.26, 21.908], [10.464, 4.271, 21.721], [2.636, 4.333, 18.639], [9.406, 5.771, 20.13], [2.366, 6.01, 23.726], [7.939, 0.761, 21.92], [6.465, 0.758, 23.308], [7.611, 9.512, 23.738], [0.934, 4.552, 19.878], [10.47, 0.762, 21.724], [6.385, 6.828, 15.928], [10.415, 2.523, 23.675], [2.689, 0.76, 21.917], [1.37, 6.501, 19.545], [5.22, 7.752, 21.723], [7.942, 7.765, 21.927], [1.727, 9.926, 16.644], [1.286, 8.844, 18.379], [1.266, 2.379, 19.486], [5.213, 4.257, 21.715], [2.359, 2.514, 23.727], [0.697, 1.105, 17.304], [4.224, 0.574, 19.204], [9.318, 9.945, 19.654], [1.548, 3.078, 17.424], [10.472, 7.776, 21.732], [2.67, 10.276, 14.875], [7.936, 4.266, 21.915], [3.804, 6.009, 22.198], [7.606, 2.512, 23.726], [9.054, 6.015, 22.211], [1.216, 4.264, 23.305], [5.218, 8.226, 16.493], [5.219, 0.754, 21.72], [3.534, 10.094, 17.55], [5.168, 6.003, 23.677], [4.752, 4.248, 19.27], [6.614, 3.062, 18.997], [2.842, 7.773, 19.101], [7.709, 5.308, 15.932], [5.164, 2.51, 23.674], [9.49, 5.425, 15.013], [3.553, 7.194, 17.329], [1.221, 7.765, 23.315], [1.216, 0.764, 23.309], [6.563, 5.43, 19.522], [3.805, 9.511, 22.203], [7.611, 6.008, 23.736], [9.049, 2.515, 22.201], [4.058, 2.464, 19.982], [10.421, 9.523, 23.696], [3.8, 2.511, 22.197], [5.611, 8.376, 18.465], [3.919, 8.254, 14.885], [3.667, 9.392, 20.132], [7.572, 9.752, 18.399], [4.555, 3.421, 14.75], [6.461, 4.259, 23.303], [10.108, 1.238, 19.231], [9.058, 9.515, 22.215], [2.69, 7.763, 21.92], [8.336, 4.476, 18.977], [9.083, 2.705, 20.066], [10.396, 4.145, 18.263], [7.373, 6.816, 10.894], [8.32, 1.195, 17.878], [2.478, 6.637, 15.497], [8.078, 9.401, 15.874], [7.955, 3.583, 17.012], [6.093, 0.431, 18.967], [3.478, 9.439, 14.21], [5.282, 3.958, 12.564], [4.494, 1.475, 12.218], [3.302, 2.338, 16.801], [9.928, 7.558, 18.78], [6.686, 4.419, 14.432], [8.921, 9.041, 16.892], [7.75, 8.007, 12.802], [10.017, 7.57, 13.828], [0.347, 5.123, 14.943], [1.032, 5.91, 14.042], [1.054, 8.172, 15.724], [6.767, 9.634, 16.31], [5.547, 3.935, 13.915]]}, "structure_after_r2SCAN": {"cell_angstrom": [10.5, 10.5, 29.0], "elements": "O Si O O O O O O Si Si O O O Si O O O Si O O Si O O O Si Si O Si Si Si Si O O O O O O Si Si O Si O Si O O O O O Si Si O O O Si O O O Si O O Si O Si O O Si Si O O O O O Hf O O O Hf O O O O O O O O O Hf O Hf O O O O O O O Hf O O O O O Hf O Hf O O O Hf O Hf Hf Hf O O O Hf O Hf Hf O O O Hf Hf O Hf O Hf O O Hf O O O Hf O Hf Hf Hf O Hf O O Dy O Dy B O O B O O O Dy O O O Dy B O O O B", "tags": "11000011000111110101000110110001100010001001010111000100100101010110100021211122221122221212212211122111121222221212111121122122212211111212211111111111111111111111", "positions_angstrom": [[1.08, 5.239, 10.412], [0.734, 1.168, 9.36], [7.84, 9.416, 5.73], [8.157, 5.403, 7.519], [1.144, 0.239, 5.977], [3.814, 4.537, 5.717], [7.242, 8.759, 10.085], [6.848, 0.929, 9.732], [5.002, 1.686, 6.252], [2.759, 5.348, 6.68], [5.724, 2.92, 5.506], [5.732, 1.964, 16.439], [4.94, 9.92, 10.456], [6.906, 2.312, 17.507], [0.03, 3.926, 12.067], [8.389, 6.058, 17.489], [7.448, 3.324, 9.028], [10.122, 5.266, 11.177], [1.737, 1.59, 8.099], [4.759, 4.322, 17.096], [8.158, 5.497, 5.892], [0.932, 2.723, 5.779], [3.029, 6.828, 6.098], [9.003, 5.101, 9.945], [0.004, 9.661, 11.469], [9.995, 9.21, 8.782], [9.998, 8.629, 10.274], [1.287, 3.697, 10.993], [6.322, 9.556, 6.296], [4.019, 7.942, 6.714], [8.679, 4.283, 8.57], [5.563, 5.868, 9.959], [9.393, 6.407, 11.973], [1.177, 5.092, 6.579], [6.14, 9.698, 7.914], [0.122, 8.522, 5.734], [0.942, 4.366, 15.677], [4.744, 5.787, 8.576], [5.435, 4.437, 5.961], [9.903, 0.354, 8.832], [4.911, 10.457, 11.987], [5.652, 0.36, 5.636], [0.051, 3.935, 6.357], [3.852, 9.589, 12.824], [9.838, 3.474, 7.751], [5.074, 2.96, 10.081], [8.956, 8.503, 7.77], [1.023, 0.228, 10.712], [4.481, 3.003, 16.19], [6.213, 2.296, 9.137], [4.578, 7.365, 8.151], [5.369, 8.294, 5.882], [9.338, 4.465, 5.403], [7.798, 9.604, 12.878], [8.583, 6.984, 5.492], [2.973, 9.179, 6.624], [0.611, 2.624, 10.015], [1.333, 9.26, 6.581], [5.412, 1.902, 7.798], [2.786, 3.377, 11.423], [9.041, 8.372, 6.148], [6.4, 10.374, 12.689], [1.845, 1.586, 6.479], [9.062, 10.262, 12.074], [5.596, 4.886, 7.523], [4.354, 2.963, 11.511], [6.299, 9.9, 9.51], [3.397, 1.702, 6.07], [0.669, 8.829, 12.644], [3.217, 5.222, 8.263], [0.969, 8.95, 8.137], [6.674, 5.241, 5.262], [6.244, 7.801, 23.125], [8.384, 9.629, 14.487], [10.2, 6.062, 23.499], [3.927, 6.241, 19.835], [5.939, 7.285, 19.781], [7.647, 8.066, 19.25], [2.142, 9.558, 23.546], [4.946, 9.55, 23.495], [2.46, 4.303, 21.722], [10.241, 4.314, 21.535], [2.418, 4.346, 18.473], [9.193, 5.803, 19.96], [2.142, 6.052, 23.54], [7.716, 0.804, 21.734], [6.242, 0.801, 23.122], [7.388, 9.554, 23.552], [0.735, 4.582, 19.7], [10.247, 0.805, 21.538], [6.183, 6.833, 15.815], [10.192, 2.565, 23.489], [2.466, 0.803, 21.731], [1.161, 6.53, 19.364], [4.997, 7.795, 21.537], [7.719, 7.808, 21.741], [1.492, 9.906, 16.468], [1.067, 8.875, 18.227], [1.059, 2.376, 19.321], [4.99, 4.3, 21.529], [2.136, 2.557, 23.541], [0.486, 1.102, 17.147], [3.97, 0.619, 18.986], [9.089, 9.956, 19.531], [1.343, 3.059, 17.263], [10.249, 7.819, 21.546], [2.443, 10.228, 14.707], [7.713, 4.309, 21.729], [3.58, 6.052, 22.012], [7.383, 2.554, 23.54], [8.831, 6.058, 22.025], [0.992, 4.306, 23.118], [5.02, 8.243, 16.325], [4.995, 0.797, 21.534], [3.303, 10.058, 17.356], [4.945, 6.046, 23.491], [4.53, 4.274, 19.108], [6.394, 3.073, 18.851], [2.631, 7.813, 18.915], [7.549, 5.324, 15.798], [4.941, 2.553, 23.488], [9.322, 5.413, 14.876], [3.352, 7.198, 17.166], [0.998, 7.808, 23.129], [0.993, 0.807, 23.123], [6.344, 5.47, 19.306], [3.582, 9.554, 22.017], [7.388, 6.051, 23.55], [8.826, 2.558, 22.015], [3.844, 2.495, 19.813], [10.198, 9.566, 23.51], [3.577, 2.554, 22.011], [5.384, 8.41, 18.301], [3.725, 8.228, 14.706], [3.44, 9.448, 19.945], [7.343, 9.776, 18.256], [4.318, 3.41, 14.626], [6.238, 4.302, 23.117], [9.899, 1.245, 19.07], [8.835, 9.558, 22.029], [2.467, 7.806, 21.734], [8.127, 4.496, 18.833], [8.879, 2.731, 19.89], [10.204, 4.151, 18.098], [7.346, 6.834, 10.842], [8.102, 1.207, 17.736], [2.356, 6.58, 15.317], [7.925, 9.425, 15.756], [7.749, 3.605, 16.883], [5.836, 0.456, 18.762], [3.281, 9.42, 14.042], [5.141, 3.993, 12.49], [4.443, 1.487, 12.132], [3.135, 2.284, 16.736], [9.715, 7.601, 18.64], [6.482, 4.379, 14.39], [8.752, 9.062, 16.788], [7.668, 8.003, 12.771], [9.894, 7.605, 13.781], [0.173, 5.101, 14.794], [0.87, 5.895, 13.913], [0.888, 8.088, 15.618], [6.597, 9.623, 16.156], [5.35, 3.924, 13.838]]}, "notes_on_the_results": {"known_limit": "Where our DFT code holds a lanthanide's 4f shell in the core, it uses pslibrary's PAW files with an added f projector. That projector was set by agreement with VASP, so a repeat in VASP isn't wholly independent. "}, "run_times": ["melt and quench of 2 cells with the learned potential PET-MAD, 64 runs (164 atoms): 2,063 to 5,415 s each on 4 vCPUs (AMD EPYC, Intel Xeon).", "r²SCAN relaxation in our DFT code, 128 runs (164 atoms): 121 to 945 s each on 16 vCPUs (AMD EPYC, Intel Xeon).", "HSE06 single point in our DFT code, 4 runs (164 atoms): 488 to 1,310 s each on 16 vCPUs (AMD EPYC, Intel Xeon)."]}